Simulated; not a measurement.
{"property": "adsorption energy", "adsorbate": "AlMe3", "adsorbate_name": "trimethylaluminium", "adsorbate_formula": "C3H9Al", "surface": "bare CoSi₂(111), ending in a Si–Co–Si trilayer", "series": ["Adsorption of the methylaluminium chlorides on bare CoSi₂(111), ending in a Si–Co–Si trilayer, changing the number of Cl", "Adsorption of compounds of Al on bare CoSi₂(111), ending in a Si–Co–Si trilayer, changing the ligands", "Adsorption of the compounds MMe3 on bare CoSi₂(111), ending in a Si–Co–Si trilayer, changing the central atom M", "Adsorption of AlMe3 on bare silicides and aluminides, changing the compound"], "definition": "The energy of the slab with one adsorbate, less those of the relaxed clean slab and the free adsorbate, so that a negative one means binding. It has no zero-point, thermal or spin–orbit term.", "method": "Plane-wave PAW DFT, with a dipole correction and Gaussian smearing of 0.2 eV, extrapolated to none. r²SCAN+rVV10 relaxed the slabs at a cutoff of 570 eV with a shifted 3×3 mesh. rev-vdW-DF2 and vdW-DF2 each relaxed the lowest structure and its references again, with no search of its own (so a looser form may be lower in it) and with the slab scaled to its own lattice, at 510 eV (570 for vdW-DF2). The free adsorbate is in a box, at Γ with 0.01 eV of smearing, relaxed from a conformer that the learned potential OrbMol chose. The DFT code's cutoffs are the middle of a smooth edge, and its single points have its search for lower electronic states. The slab's runs have no spin.", "slab": "The slab was cut from the bulk crystal, with 3 Si–Co–Si trilayers. The lowest is held at the bulk's places. Its cell has 54 Si and 27 Co, and one adsorbate on one side, which is 0.91 per nm².", "search": "The learned potential PET-MAD with D3 and another learned potential proposed poses from 240 starts and 48 further moves. DFT took a few steps in 17 trials, and went on to relax 8. The search was for the whole molecule, and didn't look for its reactions, whose products may lie much lower. Starts were put in contact, so a barrier may lie between the gas and a structure here.", "known_errors": "This sort of face wasn't checked against measurements. On others r²SCAN+rVV10 mostly bound small adsorbates too strongly, with mean errors of 23% for atoms, radicals and CO on bare metals, 31% for other molecules there and 41% on bare conducting compounds. Against the RPA on its own structures, on Cu, Ru, Mo and TiN, r²SCAN+rVV10 bound molecules more strongly by 0.42 eV on average (44%, in 38 cases), and atoms and radicals by 0.45 eV (12%, in 17). rev-vdW-DF2 did so by 21% and 13%. In 70 random cases, two searches that were at least as thorough as this one differed by over 0.05 eV in five (by up to 1.2 eV, or about 50%), and in a sixth only one of them found a minimum with the molecule whole. So a lower structure is missed in a few per cent or more. In 25 cases, 1.3 to 2 times the area moved the energy by 0.02 eV on average (1%), and 0.19 at most. On ten metallic faces two more held layers moved CO's and O's energies by 0.06 eV on average (2%), and by 0.13 at most.", "notes": ["The energies count from a single molecule, but its vapour can be largely dimers or larger clusters, from which it would bind less strongly."], "adsorption_energy_eV": {"r²SCAN+rVV10": -0.83, "rev-vdW-DF2": -0.64, "vdW-DF2": 0.09}, "agreement": "The functionals disagree on the sign, which is negative only in r²SCAN+rVV10 and rev-vdW-DF2. They span 0.92 eV, or 111% of r²SCAN+rVV10's value.", "the_same_from_half_of_Al2Me6_eV": {"r²SCAN+rVV10": -0.27, "rev-vdW-DF2": -0.2, "vdW-DF2": 0.31}, "lower_product_from_another_start": {"about": "So in r²SCAN+rVV10 the whole adsorbate is at best metastable. The barrier to this wasn't calculated and may be high, and other products may lie lower.", "binding": "It is split into CH3Al (bonded to the surface's Co and Si) and 2 × CH3 (bonded to the surface's Si). Within the adsorbate 2 Al–C bonds opened.", "energy_from_the_same_zero_eV": {"r²SCAN+rVV10": -3.44, "rev-vdW-DF2": -2.93, "vdW-DF2": -1.75}}, "in_r²SCAN+rVV10": {"geometry": {"about": "A bond here is a distance within 0.4 Å of the sum of two covalent radii, or 0.3 Å with H.", "binding": "1 of its C is bonded to 1 Co of the surface; its Al is bonded to 1 Co and 1 Si of the surface.", "bonds_to_the_surface": {"adsorbate C (which had bonds to 1 Al and 3 H) to surface Co": {"ang": [2.14], "bond_index_ICOBI": [0.38]}, "adsorbate Al (which had bonds to 3 C) to surface Co": {"ang": [2.67], "bond_index_ICOBI": [0.17]}, "adsorbate Al (which had bonds to 3 C) to surface Si": {"ang": [2.54], "bond_index_ICOBI": [0.52]}}, "height_of_its_lowest_C_over_the_outermost_Si_ang": 1.91, "its_most_changed_bonds_free_and_adsorbed_ang": {"Al–C": [[1.953, 2.207], [1.953, 1.96], [1.953, 1.955]], "C–H": [[1.095, 1.116], [1.095, 1.091], [1.092, 1.095], [1.092, 1.094]]}, "angles_free_and_adsorbed_deg": {"at its bonded Al": [[120.0, 120.0, 120.0], [101.3, 111.0, 119.4]]}, "largest_move_in_the_slab_but_for_H_ang": {"Co": 0.58}, "shortest_distance_to_its_periodic_images_ang": 6.34}, "parts_of_the_energy_eV": {"straining_the_slab": 0.69, "straining_the_adsorbate": 1.83, "between_its_periodic_images_without_the_slab": -0.01, "joining_the_two_in_those_shapes": -3.34}, "rVV10's_term_within_the_whole_eV": -0.43, "bader_charges_e": {"net_on_the_adsorbate's_atoms": 0.31, "at_its_closest_bonds_before_and_after": {"adsorbate C (which had bonds to 1 Al and 3 H)": [-0.75, -0.55], "surface Co": [-1.02, -0.56], "adsorbate Al (which had bonds to 3 C)": [2.35, 2.31], "surface Si": [0.41, 0.04]}}, "dipole_of_the_free_adsorbate_debye": 0.0, "work_function_clean_and_covered_eV": [5.33, 4.92], "d_band_centre_of_the_clean_site_from_the_fermi_level_eV": {"Co": -1.28}, "other_relaxed_structures": [{"binding": "Its Al is near enough to the surface's Si for a long or partial bond.", "closest_bonds": ["adsorbate Al (which had bonds to 3 C) to surface Si, 2.92 Å"], "energy_from_the_same_zero_eV": -0.57}], "structure": {"about": "In Å, from the slab's nearest atom, with z along the outward normal.", "cell_ang": [[11.259, 0.0, 0.0], [-5.629, 9.75, 0.0], [0.0, 0.0, 29.0]], "adsorbate": ["Al 0.89 -0.98 2.32", "C 0.04 -2.54 3.13", "H -0.21 -2.31 4.17", "H 0.74 -3.38 3.15", "H -0.87 -2.89 2.63", "C -0.58 0.63 1.96", "H -0.84 -0.13 2.74", "H -1.57 1.07 1.82", "H 0.04 1.38 2.47", "C 2.28 -0.02 3.31", "H 1.94 0.22 4.32", "H 3.19 -0.63 3.40", "H 2.58 0.92 2.82"], "nearest_atoms_of_the_slab": ["Co 0.00 0.00 0.00", "Si 1.98 -1.14 0.03", "Si 0.04 2.26 0.03", "Si -1.93 -1.18 0.08", "Si -3.73 2.16 0.05", "Si -1.80 1.04 -1.31", "Si 0.04 -4.38 0.03", "Co -1.83 3.23 -0.61", "Si 3.81 2.15 0.04", "Co -3.70 -0.02 -0.58", "Co -1.83 -3.28 -0.60", "Co 3.79 -0.02 -0.64", "Co 1.91 -3.27 -0.61"]}}, "as_the_other_functionals_relaxed_it": {"rev-vdW-DF2": {"lattice_longer_by_percent": 0.8, "bond_from_its_C_to_Co_ang": 2.16}, "vdW-DF2": {"lattice_longer_by_percent": 3.1, "binding": "Its Al is bonded to 1 Co and 1 Si of the surface; 1 of its C is bonded to 1 Co of the surface. Within the slab 1 Co–Si bond opened.", "bond_from_its_Al_to_Co_ang": 2.69}}, "orbital_levels_from_the_vacuum_eV": {"about": "An empty level within 1.2 eV of the vacuum is left out.", "r²SCAN+rVV10": {"free_adsorbate": {"highest_filled": -6.51}}}, "runs_below": "They are those on the slab with its adsorbate, and any that ran out of memory. The references' had like inputs, and are left out with their warnings. The first steps were stopped after six on purpose, which the DFT code can call a failure.", "run_times": ["relaxations with a learned potential, and not DFT (94 atoms): 35 s on one shared H100.", "search for poses with the learned potential PET-MAD-S 1.6.0 and D3 (94 atoms): 1,717 s on 16 vCPUs (AMD EPYC).", "r²SCAN+rVV10 first steps from several poses in the DFT code, 5 runs (94 atoms): 1,232 to 1,754 s each on 8 vCPUs (AMD EPYC, Intel Xeon).", "r²SCAN+rVV10 relaxation, 8 runs (94 atoms): 157 to 1,833 s each on 8 vCPUs (AMD EPYC).", "r²SCAN+rVV10 single point, 3 runs (94 atoms): 494 to 615 s each on 8 vCPUs (AMD EPYC).", "rev-vdW-DF2 relaxation, 2 runs (94 atoms): 358 to 466 s each on 8 vCPUs (AMD EPYC).", "rev-vdW-DF2 single point, 2 runs (94 atoms): 102 to 123 s each on 8 vCPUs (AMD EPYC).", "vdW-DF2 relaxation, 2 runs (94 atoms): 497 to 597 s each on 8 vCPUs (AMD EPYC).", "vdW-DF2 single point, 2 runs (94 atoms): 128 to 178 s each on 8 vCPUs (AMD EPYC).", "run in the DFT code that needed more memory: 50 s on 8 vCPUs (AMD EPYC)."]}